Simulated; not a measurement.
{"formula": "KCl", "space_group": "Pm-3m", "property": "spin–orbit splittings at the band edges", "method": {"name": "r²SCAN with spin–orbit coupling", "program": "dft", "known_error": "In our tests on 11 semiconductors with no atom heavier than tellurium, r²SCAN's split-off energies were typically 5% under the measured ones (in Carrier and Wei, arXiv:cond-mat/0403409), while its gaps are usually too narrow, and its spin splittings have had only one test against measurement (Sakano et al., arXiv:1205.3005)."}, "notes": ["The bands, and so the gap, were made self-consistent with spin–orbit coupling, with no atom moved.", "The crystal has an inversion, which with time reversal keeps every level twofold, so no band's spins are split.", "The remaining notes are on the crystal's structure and ground state.", "A real form can lie above another if it is made at high pressure or temperature. DFT can also misrank two forms, as r²SCAN puts rutile above anatase, and hcp Co above bcc.", "The gap of a halide in r²SCAN+rVV10 is typically 25 to 35% too narrow, by our tests."], "values": {"r²SCAN_gap_without_the_coupling_eV": 5.96, "r²SCAN_gap_with_the_coupling_eV": 5.95, "valence_top_at": "M", "conduction_bottom_at": "Γ", "valence_spin_splitting_meV": 0, "valence_spin_splitting_coefficient_α_eV_Å": 0, "conduction_spin_splitting_meV": 0, "conduction_spin_splitting_coefficient_α_eV_Å": 0}, "measured": ["Measured on KCl (Fm-3m): band gap 8.5 eV.", "Measured on KCl (rock salt, Fm-3m): band gap 8.7 eV (mostly low-temperature values).", "Measured on KCl (NaCl type, Fm-3m): band gap 8.5 eV."], "structure": {"cell": {"a": 3.733}, "sites": [["K", "1a", 0, 0, 0], ["Cl", "1b", 0.5, 0.5, 0.5]], "relaxed_in": "r²SCAN+rVV10", "starting_structure": "a calculated one from the Materials Project"}, "ground_state": {"method": "r²SCAN+rVV10", "program": "dft", "energy_above_hull_meV_per_atom": 30, "magnetic_order": "none"}, "notes_on_the_results": {"notes": ["Without the coupling, neither edge is a threefold level that lies clear of the other bands, so no split-off energy is given.", "The remaining notes are on the crystal's structure and ground state.", "The crystal lies 30 meV per atom above another structure of this formula, a measured one (COD 9003112) in space group Fm-3m."]}, "run_times": {"this_property": ["r²SCAN single point, 2 runs (2 atoms): 4 s (256 k-points) and 4 s (686 k-points) on 4 vCPUs (AMD EPYC).", "r²SCAN single point with band energies, 3 runs (2 atoms, 256 k-points): from 4 s (bands at 12 k-points) to 6 s (bands at 73 k-points) on 4 vCPUs (AMD EPYC), summing to 15 s.", "r²SCAN+SOC single point with band energies (2 atoms, 256 k-points, with a search for the band edges over many further k-points): 6 s on 4 vCPUs (AMD EPYC).", "Together these used 1.9 vCPU-minutes."]}}